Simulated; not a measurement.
{"formula": "Ba2GaF8", "space_group": "P-1", "property": "magnetic moments under pressure", "method": {"name": "r²SCAN, from cells of slightly less and more volume with the shape and atoms relaxed, at 0 K", "program": "dft", "known_error": "In our tests of r²SCAN on three strongly magnetic metals, the net moment's fall with pressure was within 12% of the measured one in two of them, but three times too small in YFe₂, and in 29 crystals whose d ln m/d ln V was 1 or more, another meta-GGA found no magnetic order in half, and typically differed by a factor of two in the rest."}, "notes": ["The remaining notes are on the crystal's structure and ground state.", "r²SCAN can give a metal moments that are too large, or that the real one lacks, and can choose the wrong order."], "caution": "The crystal's structure or ground state is in some doubt; see the notes after the results.", "structure": {"cell": {"a": 4.833, "b": 4.963, "c": 7.27, "alpha": 103.61, "beta": 105.49, "gamma": 94.97}, "sites": [["Ba", "2i", 0.294, 0.3308, 0.6906], ["Ga", "1a", 0, 0, 0], ["F", "2i", 0.0111, 0.7954, 0.7416], ["F", "2i", 0.1759, 0.7474, 0.1292], ["F", "2i", 0.3011, 0.7687, 0.5132], ["F", "2i", 0.3586, 0.2233, 0.0447]], "relaxed_in": "r²SCAN", "starting_structure": "a calculated one from the Alexandria database"}, "values": {"log_moment_slope_with_log_volume": 0.05, "hydrostatic_bulk_modulus_GPa": 52.9}, "ground_state": {"method": "r²SCAN", "program": "dft", "energy_above_hull_meV_per_atom": 68, "magnetic_order": "ferromagnetic"}, "notes_on_the_results": {"notes": ["With 2% less and more volume (steps of 0.02 in ln V), and the shape and atoms relaxed, in the same magnetic order, the pressure changes by +1.14 and −0.98 GPa, which is a bulk modulus of 52.9 GPa. Each 1% of volume changes a by 0.33%, b by 0.26% and c by 0.38%, and the angles too.", "The integral of the spin density's size, which is 0.10 μB per atom, changes by −0.10% when squeezed and by +0.09% when stretched, so d ln m/d ln V is 0.05. The net moment doesn't change.", "The remaining notes are on the crystal's structure and ground state.", "The ground state's Fermi level lies about 0.2 eV below a gap of about 7.4 eV, with 1 hole between them for every 11 atoms. The crystal's carriers and moments are those of holes in its anions' p bands. A functional without exact exchange spreads such holes too far, and so can a hybrid on the same symmetric structure. A real crystal would probably trap them, on single anions or in bonds between two, and not be a magnetic metal."]}, "run_times": {"this_property": ["r²SCAN relaxation in a fixed cell, 11 runs (11 atoms, 630 k-points, spin-polarised): from 56 s (2 steps) to 1.7 min (4 steps) on 16 vCPUs (AMD EPYC), summing to 14 min."]}}